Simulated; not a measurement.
{"formula": "AgBS2", "space_group": "C2/c", "property": "band gap under pressure", "method": {"name": "r²SCAN+rVV10, from cells of slightly less and more volume with the shape and atoms relaxed, at 0 K", "program": "dft", "known_error": "In our tests of r²SCAN on nine mostly stiff crystals without moments, the gap's dE/d ln V was on average 1.0 eV from the measured one and its dE/dP 7 meV per GPa, though a soft crystal's error per GPa can be many times that."}, "notes": ["The remaining notes are on the crystal's structure and ground state.", "r²SCAN+rVV10 puts Cu's and Ag's filled d levels too high, so such a compound's gap is typically 0.6 to 1.1 eV too narrow, and can close."], "caution": "Some of these results are doubtful; see the notes after them.", "structure": {"cell": {"a": 7.74, "b": 8.542, "c": 5.174, "beta": 120.53}, "sites": [["Ag", "4e", 0, 0.086, 0.25], ["B", "4e", 0, 0.4944, 0.25], ["S", "8f", 0.1495, 0.3806, 0.6196]], "relaxed_in": "r²SCAN+rVV10", "starting_structure": "a calculated one from the Alexandria database"}, "values": {"gap_slope_with_pressure_meV_per_GPa": null, "gap_slope_with_log_volume_eV": null, "least_direct_gap_slope_with_log_volume_eV": 2.15, "hydrostatic_bulk_modulus_GPa": 18.1}, "ground_state": {"method": "r²SCAN+rVV10", "program": "dft", "energy_above_hull_meV_per_atom": 58, "band_gap_eV": 1.66, "magnetic_order": "none"}, "notes_on_the_results": {"notes": ["With 2% less and more volume (steps of 0.02 in ln V), and the shape and atoms relaxed, the pressure changes by +0.37 and −0.35 GPa, which is a bulk modulus of 18.1 GPa. Each 1% of volume changes a by −0.30%, b by 0.81% and c by 0.10%, and the angles too.", "The r²SCAN+rVV10 gap changes by −37 meV when squeezed and by +46 meV when stretched. Those make no single slope. The squeezed side alone gives a dE/d ln V of 1.84 eV and the stretched side 2.30, and neither counts as a result.", "The least direct gap changes by −40 meV when squeezed and by +46 meV when stretched, so its dE/d ln V is 2.15 eV and its dE/dP is −119.0 meV per GPa.", "The remaining notes are on the crystal's structure and ground state.", "The crystal's relaxation moved far from the starting structure.", "The crystal's strongest bonds, judged by their lengths, formed layers before its relaxation, and now form a three-dimensional network.", "The crystal lies 58 meV per atom above another structure of this formula, one from our own calculations in space group Ima2."]}, "run_times": {"this_property": ["r²SCAN+rVV10 relaxation in a fixed cell, 7 runs (8 atoms, 252 k-points): from 6 s (1 step) to 14 s (4 steps) on 16 vCPUs (AMD EPYC), summing to 69 s.", "r²SCAN+rVV10 single point with band energies, 3 runs (8 atoms): from 9 s (60 k-points, bands at 71 k-points) to 11 s (75 k-points, bands at 71 k-points) on 4 vCPUs (AMD EPYC), summing to 31 s.", "Together these used 20 vCPU-minutes."]}}